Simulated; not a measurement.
{"formula": "RbMnO2", "space_group": "P-1", "property": "electronic permittivity and Born charges", "method": {"name": "HSE06 perturbation theory, with the ions held, on the structure from r²SCAN+U (U = 1.7 eV on Mn), in its magnetic order", "program": "dft", "known_error": "In our tests of HSE06 on 15 magnetic insulators, beside four in which it gave no value or didn't finish, the electronic permittivity was typically 6% from the measured one, and no crystal's mean error was much over 10%, except in two compounds of Eu, whose values were 20 and 51% too high."}, "notes": ["The indices and the reflectance, at normal incidence, hold well below the gap and above the vibrations, and the polarisability is by Clausius and Mossotti's relation. A single permittivity is a mean over directions, and the single index and the reflectance follow from the mean electronic permittivity. The principal indices are listed lowest first, and the birefringence is their spread.", "Tensors have x along a and y in the plane of a and b, and a Born tensor is that of the atom at its site's listed position, with a row for each direction of the field. An element's sites are numbered in the structure's order.", "The structure's stability wasn't tested in HSE06.", "The remaining notes are on the crystal's structure and ground state.", "In our tests on oxides, the gap in r²SCAN with a U missed measured ones by 0.5 eV on average, and was about as often too wide as too narrow.", "r²SCAN+U can choose the wrong magnetic order, or give one to a crystal that really has none."], "structure": {"cell": {"a": 6.564, "b": 7.725, "c": 8.498, "alpha": 77.54, "beta": 88.49, "gamma": 78.83}, "sites": [["Rb", "2i", 0.0191, 0.457, 0.2673], ["Rb", "2i", 0.1535, 0.1113, 0.6185], ["Rb", "2i", 0.1724, 0.1291, 0.0288], ["Mn", "2i", 0.4016, 0.6729, 0.0487], ["Mn", "2i", 0.404, 0.6764, 0.3816], ["Mn", "2i", 0.4156, 0.6777, 0.7144], ["O", "2i", 0.2128, 0.763, 0.2007], ["O", "2i", 0.2277, 0.7686, 0.5365], ["O", "2i", 0.2284, 0.7772, 0.8626], ["O", "2i", 0.3888, 0.3807, 0.4464], ["O", "2i", 0.3897, 0.382, 0.1075], ["O", "2i", 0.3968, 0.3734, 0.7794]], "relaxed_in": "r²SCAN+U (U = 1.7 eV on Mn)", "starting_structure": "a calculated one from the Materials Project"}, "values": {"electronic_permittivity": 3.28, "refractive_index": 1.81, "principal_refractive_indices": [1.64, 1.759, 2.015], "birefringence": 0.375, "reflectance_below_the_gap": 0.083, "electronic_polarisability_Å3_per_formula_unit": 7.09, "electronic_permittivity_tensor": [[2.92, -0.19, 0.06], [-0.19, 2.93, 0.27], [0.06, 0.27, 4.0]], "born_charges_e": [{"site": "Rb1", "mean": 1.29, "tensor": [[1.93, 0.14, -0.07], [0.01, 0.93, 0.01], [-0.04, 0, 1.01]]}, {"site": "Rb2", "mean": 1.3, "tensor": [[1.33, -0.09, 0.01], [-0.07, 1.48, -0.1], [0, -0.09, 1.08]]}, {"site": "Rb3", "mean": 1.3, "tensor": [[1.41, 0.06, -0.03], [0.05, 1.43, -0.09], [-0.03, -0.09, 1.06]]}, {"site": "Mn1", "mean": 2.6, "tensor": [[1.61, -0.5, 0.15], [-0.48, 1.71, 0.59], [0.15, 0.56, 4.48]]}, {"site": "Mn2", "mean": 2.61, "tensor": [[1.61, -0.46, 0.17], [-0.42, 1.66, 0.67], [0.18, 0.72, 4.55]]}, {"site": "Mn3", "mean": 2.63, "tensor": [[1.63, -0.49, 0.18], [-0.5, 1.76, 0.68], [0.2, 0.67, 4.52]]}, {"site": "O1", "mean": -1.99, "tensor": [[-1.69, 0.35, -0.07], [0.42, -1.46, -0.26], [-0.11, -0.27, -2.81]]}, {"site": "O2", "mean": -1.98, "tensor": [[-1.59, 0.36, -0.1], [0.41, -1.47, -0.38], [-0.2, -0.4, -2.89]]}, {"site": "O3", "mean": -2.0, "tensor": [[-1.54, 0.4, -0.12], [0.47, -1.55, -0.34], [-0.04, -0.35, -2.91]]}, {"site": "O4", "mean": -1.9, "tensor": [[-1.55, 0.08, -0.06], [0.04, -1.46, -0.23], [-0.07, -0.22, -2.69]]}, {"site": "O5", "mean": -1.93, "tensor": [[-1.56, 0.07, -0.02], [0.05, -1.56, -0.32], [0, -0.29, -2.66]]}, {"site": "O6", "mean": -1.93, "tensor": [[-1.59, 0.09, -0.05], [0.02, -1.46, -0.24], [-0.04, -0.25, -2.74]]}]}, "ground_state": {"method": "r²SCAN+U", "program": "dft", "energy_above_hull_meV_per_atom": 0, "magnetic_order": "antiferromagnetic"}, "run_times": {"this_property": ["HSE06 single point (48 atoms, 8 k-points, spin-polarised): 50 min on 16 vCPUs (Intel Xeon).", "HSE06 DFPT permittivity and Born charges with their ground state (48 atoms, 8 k-points, further k-points of its own for the field's response, spin-polarised): 39 min on 32 vCPUs (Intel Xeon).", "Together these used 34 vCPU-hours."]}}